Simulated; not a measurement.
{"film": "amorphous In–Ga–Zn oxide (In:Ga:Zn = 1:1:2)", "defect": "a proton", "series": "Protons in whole cells of amorphous In–Ga–Zn oxides, from film to film", "method": "Plane-wave PAW DFT in our DFT code, at the one k-point (¼, ¼, ¼) and at the film's own fixed lattice. r²SCAN found the structures, with the middle of a smooth cutoff at 330 eV in the searches and then at 540 eV. HSE06, DD-PBE0 and HISS are single points at those structures, at 510 eV. DD-PBE0 has 1/ε∞ = 0.28 of exact exchange, by the film's calculated ε∞, and HISS is a double range-separated hybrid. An even number of electrons was relaxed without spin, and then tested for a lower magnetic state in r²SCAN, but not in the hybrids. \"HSE06, relaxed\" has each structure converged again in HSE06. The search alone was at the k-point (½, ½, ½). A site is named by the metals about its O in the perfect film. The proton was relaxed from three starts on every O, and from more on the lower ones, with no anneal of the film. The hydride was relaxed in holes throughout the cell, and again about the lowest. A minimum or a hop wasn't kept if its atoms that move over 0.5 Å are 20 or more, and form a chain across the cell, and so join their own images. A glass can relax for good when it's disturbed. So at low or limiting minima the defect was undone and the film relaxed, and any gain of over 0.05 eV was added back there, and at each minimum that is nearer to that film than to the first. That test can miss a gain, so a low site may still owe some of its depth to one. It can also find a gain that a form hadn't taken, which puts that form too high. At −1, H was also searched throughout the cell as a hydroxyl beside two electrons that metals trap, mostly by drawing two metals together as the O between them made way. That search was at (¼, ¼, ¼), and passed over any form whose undoing left the glass itself lower. Each such form has its own correction for images. It had no hops, so how fast it arises is unknown. Hops between those minima were then tried in rounds, the likeliest to carry the flow first, by nudged elastic bands or from guessed saddles, and each saddle was converged and relaxed down both sides. It gets the lesser of their gains, and lies no lower than either. A converged elastic band also joins its own ends, at its top, and a low one that failed to was run longer, with twice the images. A band can step over a narrow saddle or a gain, or pass through a minimum or a hop that spans the cell, and so may join its ends too low. The search paired only minima whose O lie within 3.5 Å in the perfect film, and tried at most two hops between two O. But the film can shift two O together, so a last stage also allowed pairs whose O lie further apart, and any hop that was guessed to be low. It tried those that were likely to lower the way across, in up to six rounds. The long-range barrier is the top of the lowest way that was found from a site to its own periodic image, over the cell's lowest site, without the zero-point energy. The diffusivity D is that of one defect in equilibrium on the whole periodic network, as the mean of three axes. The search aims at the lowest way in any direction, so D is often that of one channel, which repeats from cell to cell. Rates are from harmonic transition-state theory with quantum modes and no thermal expansion, times Skodje and Truhlar's tunnelling factor for a parabolic barrier. A prefactor is one saddle's rate divided by exp(−barrier/kT), so it includes the zero-point energy, which the barrier leaves out. Every method's rate has r²SCAN's prefactor, in which any other mode within 15 cm⁻¹ of zero counts as 15. The modes are the whole cell's, at the search's settings. A site's share of the time includes its vibrations' free energy, and a rate from the lowest site counts only for that site's share. Only the sites and saddles that matter most were converged at 540 eV, and have their own hybrids and modes. The rest keep the search's energies, moved as those moved on average, though a hybrid can reorder them by a few tenths of an eV. A linear fit of ours, of the hybrids' energies to interatomic distances, then picked any further minima of charge +1 that a hybrid might put under the lowest, and up to three of those were converged too. One was passed over if it lay in another relaxed film, or if its own or a neighbour's undoing showed a gain in r²SCAN, or by that fit one of over half its depth in a hybrid. No value is the fit's. It also picked saddles to converge, where their assumed heights made a hybrid's way across seem too low or too high. A step's free energy is never taken as lower than that of either end. Where unconverged minima more than halved D in that way, the weightiest were converged too. A missed hop would make D too low, and a missed deeper site too high. A real film also has rarer and deeper sites than one cell, and other defects that trap, so fewer defects should move more slowly there. A formation energy has the Fermi level at the same method's conduction edge, with the atoms at rest, counts O from ½O₂ and H from ½H₂, and has Kumagai and Oba's correction for a charge's images, as the mean over the cell's converged structures at that charge. The level is the Fermi level at which the lowest forms that were found at the two charges tie, wherever they lie in the cell. It's counted from that edge, so one in the gap is negative. D at the edge is for the Fermi level at the conduction edge, if the proton freely becomes the cell's lowest hydride or, where that was searched, its lowest hydroxyl beside two trapped electrons, which are assumed not to move. It counts H's own three modes in each. A hydride can in fact hop, which may raise it by several decades where the (+1/−1) level is in the gap, while a lower form at −1 would lower it. In, Ga and Zn count as bonded to O within 2.65, 2.35 and 2.5 Å, and to H within 2.45, 2.2 and 2.25. A bond to O is broken or made if it passes that by 0.15 Å on both sides.", "film's_making": "The film is modelled by 8 cubic, periodic and stoichiometric cells of 162 atoms, with no surface and no hydrogen of their own. A learned potential cooled each from a melt, at 30 K/ps from 1,900 to 700 K, at no pressure. Most compositions were cooled more slowly, but those like this one then tend to crystallise. r²SCAN relaxed the cells to zero pressure, though a cube keeps a shear stress of about 1 GPa, and aged them: it put a vacancy (neutral, and +2) or a proton at each O, or a hydride beside each metal atom, relaxed, undid that and relaxed again, and kept any form that was over 0.04 eV lower with no O–O or metal–metal bond. A wider search can still find lower ones. A sputtered or ALD film isn't made so, and its structure may differ.", "known_errors": "In six cells of different compositions, r²SCAN's search went on with more starts at every O and about 70% more hops, but within its limits on which minima it pairs. That moved the barrier by at most 0.04 eV (3%), and D at 300 °C by at most 0.4 of a decade. An anneal by a learned potential, of 32 ps at up to 900 K, then led to a deeper site in two, by 0.12 and 0.18 eV (9 and 15% of the barrier, and about a decade in D), or in all six, by up to 0.5, if changes that span the cell count. In 14 cells the lowest site and the two weightiest saddles were converged again in a cell eight times as large, in r²SCAN at the lower cutoff and with no new search. The heights of 27 saddles moved by 0.12 eV (root mean square; 9% of the mean barrier), and by up to 0.3, while 1 didn't converge. None of those cells was of lowered density. Some of a site's depth in a hybrid may be a gain of the film's that r²SCAN lacks. The remaining tests were of single hops in such films. At the full cutoff and with opposite finite differences, 12 hops' r²SCAN prefactors moved by 0.08 of a decade (root mean square; 20%), but the harmonic approximation itself wasn't tested. At the same structures, 31 r²SCAN barriers differed in VASP by 0.05 eV (root mean square; 6%). Against the RPA at the same structures, 36 barriers of defects with H were on average 12% lower in r²SCAN, and 7 to 8% in HSE06 and DD-PBE0, while HISS's scattered by 12%. For 24 of bare vacancies, the root mean square difference was 5% in HSE06 and DD-PBE0, 10% in r²SCAN and 14% in HISS.", "lab_check": "For H⁺ in crystalline In₂O₃, HSE06's diffusivity at 450 °C was 6 times the measured one, within our bar of 30 times, but its activation energy was 44% (0.21 eV) too high, which misses our bar of 25%. In amorphous InGaZnO₄, HSE06's diffusivity (a geometric mean of eight cells) was off from four measured ones by a factor of 12 (from the logarithms' root mean square), within the bar of 30, being about 12 times too low at 100 °C and 19 times too high at 400. Its activation energy was 54% (0.44 eV) over the slope through those four, which misses the bar of 25%, and the other methods' were 46 to 68% over. The search was widened after the first comparison, in which HSE06 had a factor of 14 and 61%. The four are from one study, by way of a later paper's figure, of films rich in H whose ratio we took to be 1:1:1, and don't lie on one line: deuterium's slope up to 200 °C is 0.89 eV, and H's from 300 °C is 1.29. In crystalline ZnO, where we set no bar as measured slopes disagree, HSE06's diffusivity at 300 °C was about 85 times two measured ones, which traps may lower. Models of films' anneals and transistors' drift that were built on like calculations have missed their tests against measurements.", "cell": {"name": "cell 4", "atoms": "In18 Ga18 Zn36 O90", "side_Å": 12.73, "film's_density_g/cm³": 5.67, "defects_per_cm³": "5e+20"}, "search": "408 relaxations and 369 tried hops (9 of them in the last stage) gave 388 minima and 268 saddles that were kept. Of those, 5 sites and 11 tops were converged at 540 eV and kept, which in r²SCAN at 300 °C have 99% of the defect's time and 83% of the resistance. The main ones are given.", "lowest_sites": [{"site": "O 150 (InZn3)", "hydrogen": [{"nearest_O_Å": 1.013, "next_O_Å": 1.57, "between_those_O_Å": 2.58, "nearest_O's_metals": "Zn at 1.90 Å (4 O), Zn at 2.07 Å (5 O), In at 2.34 Å (6 O)", "Bader_charge_e": 0.63}], "film's_change": {"furthest_move": "Zn by 2.09 Å", "move_over_0.5_Å": "2 Zn and 1 O", "bonds_broken": "5 Zn–O", "bonds_made": "5 Zn–O"}, "over_the_lowest_eV": {"r²SCAN": 0.0, "HSE06": 0.0, "DD-PBE0": 0.0, "HISS": 0.0, "HSE06, relaxed": 0.0}, "share_of_the_defect's_time_in_r²SCAN": {"100 °C": "52%", "400 °C": "36%"}}, {"site": "O 150 (InZn3)", "hydrogen": [{"nearest_O_Å": 0.987, "next_O_Å": 1.7, "between_those_O_Å": 2.65, "nearest_O's_metals": "Zn at 1.98 Å (4 O), Zn at 2.00 Å (5 O)", "Bader_charge_e": 0.6}], "film's_change": {"furthest_move": "Zn by 2.09 Å", "move_over_0.5_Å": "3 Zn and 2 O", "bonds_broken": "1 In–O, 1 Ga–O and 6 Zn–O", "bonds_made": "1 In–O and 7 Zn–O"}, "over_the_lowest_eV": {"r²SCAN": 0.0, "HSE06": 0.0, "DD-PBE0": 0.01, "HISS": 0.02, "HSE06, relaxed": 0.02}, "share_of_the_defect's_time_in_r²SCAN": {"100 °C": "41%", "400 °C": "36%"}}], "lowest_way_across_in_r²SCAN": {"steps": 28, "sites": "O 77 (GaZn3), O 89 (InGaZn2), O 126 (InZn3), O 159 (Ga2Zn2), O 160 (GaZn3), O 127 (InZn3), O 119 (In2Ga), O 108 (GaZn2), O 98 (In2Zn), O 156 (InGaZn), O 150 (InZn3), O 72 (InGaZn2), O 77 (GaZn3)"}, "limiting_steps": [{"step": "the proton turns on its O", "top": "a saddle", "sites": ["InZn3"], "H_moves_Å": 2.06, "film's_change": {"furthest_move": "Zn by 1.38 Å", "move_over_0.5_Å": "2 Zn and 1 O", "bonds_broken": "4 Zn–O", "bonds_made": "4 Zn–O"}, "hydrogen": [{"nearest_O_Å": 0.966, "next_O_Å": 2.13, "between_those_O_Å": 2.9, "nearest_O's_metals": "Zn at 2.03 Å (4 O), In at 2.11 Å (5 O), Zn at 2.39 Å (5 O)", "Bader_charge_e": 0.54}], "atoms_within_3.5_Å_of_the_moving_H_xyz": "H 0.00 0.00 0.00; O -0.32 -0.13 0.90; Zn 0.19 0.90 -1.87; O 1.88 0.38 -0.91; Zn 0.64 1.46 1.71; In 0.41 -2.11 1.08; O -1.99 0.26 -1.39; Zn -2.62 -0.50 0.40; O -0.60 -2.47 -1.01; O 0.08 -0.52 -3.09; O 0.06 3.08 0.82; In 2.86 -1.45 -1.30", "imaginary_wavenumber_cm⁻¹": 243, "over_the_lowest_site_eV": {"r²SCAN": 1.42, "HSE06": 1.57, "DD-PBE0": 1.6, "HISS": 1.72, "HSE06, relaxed": 1.59}, "prefactor_from_r²SCAN's_lowest_site_THz": {"100 °C": 130.0, "200 °C": 130.0, "300 °C": 130.0, "400 °C": 130.0}, "share_of_the_network's_resistance_in_r²SCAN": {"100 °C": "33%", "400 °C": "13%"}}, {"step": "the proton turns on its O", "top": "a saddle", "sites": ["GaZn3"], "H_moves_Å": 2.29, "film's_change": {"furthest_move": "Zn by 0.60 Å", "move_over_0.5_Å": "1 Zn", "bonds_broken": "1 Zn–O"}, "hydrogen": [{"nearest_O_Å": 0.972, "next_O_Å": 1.97, "between_those_O_Å": 2.93, "nearest_O's_metals": "Ga at 1.91 Å (4 O), Zn at 1.98 Å (4 O), Zn at 2.47 Å (5 O)", "Bader_charge_e": 0.59}], "atoms_within_3.5_Å_of_the_moving_H_xyz": "H 0.00 0.00 0.00; O -0.10 -0.95 -0.18; O 0.17 1.96 -0.07; Zn 0.53 1.27 1.77; Ga 0.69 -1.25 -1.89; Zn -2.51 -0.80 0.33; O 0.49 0.34 -2.69; Zn 1.53 1.62 -1.64; O -2.47 0.31 -1.38; Zn -0.54 -2.81 0.35; In -1.88 2.23 -0.58; O -2.47 -0.32 2.17; O 2.46 1.06 1.93; O 0.14 0.07 3.35; O 2.34 -1.92 -1.46; Zn -1.38 0.30 -3.19", "imaginary_wavenumber_cm⁻¹": 116, "over_the_lowest_site_eV": {"r²SCAN": 1.37, "HSE06": 1.43, "DD-PBE0": 1.44, "HISS": 1.45}, "prefactor_from_r²SCAN's_lowest_site_THz": {"100 °C": 6.6, "200 °C": 7.0, "300 °C": 7.5, "400 °C": 7.9}, "share_of_the_network's_resistance_in_r²SCAN": {"100 °C": "25%", "400 °C": "12%"}, "sets_the_barrier_in": ["r²SCAN"], "notes": ["Here, a run in relaxed HSE06 failed."]}, {"step": "the film rearranges about the defect", "top": "a saddle", "sites": ["GaZn2"], "H_moves_Å": 0.7, "film's_change": {"furthest_move": "O by 1.40 Å", "move_over_0.5_Å": "4 O, 2 Zn and 1 In", "bonds_broken": "1 In–O and 4 Zn–O", "bonds_made": "1 In–O and 2 Zn–O"}, "hydrogen": [{"nearest_O_Å": 0.975, "next_O_Å": 2.26, "between_those_O_Å": 2.93, "nearest_O's_metals": "Ga at 1.89 Å (4 O), Zn at 2.09 Å (4 O), Zn at 2.11 Å (4 O)", "Bader_charge_e": 0.62}], "atoms_within_3.5_Å_of_the_moving_H_xyz": "H 0.00 0.00 0.00; O -0.43 0.04 0.87; O -0.07 1.64 -1.55; Zn -2.45 -0.06 0.31; Ga -0.32 -1.51 1.95; Zn 0.76 1.39 1.97; O -0.80 -1.20 -2.15; O 2.32 0.11 -1.45; In 0.74 0.05 -2.70; O -1.11 -2.89 1.05; O -2.80 1.73 -0.34; O 2.48 0.47 2.16; O 1.10 3.01 0.92; O 1.38 -2.21 2.13; Ga 0.62 3.26 -0.83", "imaginary_wavenumber_cm⁻¹": 97, "over_the_lowest_site_eV": {"r²SCAN": 1.28, "HSE06": 1.38, "DD-PBE0": 1.39, "HISS": 1.38, "HSE06, relaxed": 1.39}, "prefactor_from_r²SCAN's_lowest_site_THz": {"100 °C": 7.1, "200 °C": 8.1, "300 °C": 9.0, "400 °C": 9.8}, "share_of_the_network's_resistance_in_r²SCAN": {"100 °C": "13%", "400 °C": "19%"}}, {"step": "the proton moves to another O", "top": "a saddle", "sites": ["InZn3", "InGaZn"], "H_moves_Å": 2.0, "film's_change": {"furthest_move": "Zn by 0.38 Å", "bonds_broken": "1 Zn–O", "bonds_made": "2 Zn–O"}, "hydrogen": [{"nearest_O_Å": 1.209, "next_O_Å": 1.25, "between_those_O_Å": 2.39, "nearest_O's_metals": "Ga at 1.85 Å (4 O), Zn at 2.15 Å (5 O), In at 2.24 Å (6 O)", "Bader_charge_e": 0.61}], "atoms_within_3.5_Å_of_the_moving_H_xyz": "H 0.00 0.00 0.00; O 0.04 1.16 0.34; O -0.57 -1.10 -0.12; In -1.96 0.36 0.96; Zn 0.61 -1.52 1.52; Ga 0.66 1.78 -1.29; O 1.09 0.16 -2.12; O 2.37 -0.85 0.48; O -0.87 -0.55 2.56; Zn -0.65 -0.64 -2.76; Zn -0.66 -2.82 -0.96; Zn 0.13 2.54 1.98; O -3.21 0.96 -0.71; In 2.99 -0.79 -1.62", "imaginary_wavenumber_cm⁻¹": 1036, "over_the_lowest_site_eV": {"r²SCAN": 1.34, "HSE06": 1.43, "DD-PBE0": 1.45, "HISS": 1.55, "HSE06, relaxed": 1.45}, "prefactor_from_r²SCAN's_lowest_site_THz": {"100 °C": 230.0, "200 °C": 87.0, "300 °C": 51.0, "400 °C": 36.0}, "share_of_the_network's_resistance_in_r²SCAN": {"100 °C": "1%", "400 °C": "6%"}, "sets_the_barrier_in": ["HISS"]}, {"step": "the proton moves to another O", "top": "a saddle", "sites": ["InZn3", "Ga2Zn2"], "H_moves_Å": 1.11, "film's_change": {"furthest_move": "O by 0.51 Å", "move_over_0.5_Å": "1 O"}, "hydrogen": [{"nearest_O_Å": 1.234, "next_O_Å": 1.25, "between_those_O_Å": 2.48, "nearest_O's_metals": "Ga at 1.87 Å (4 O), Ga at 1.95 Å (5 O)", "Bader_charge_e": 0.61}], "atoms_within_3.5_Å_of_the_moving_H_xyz": "H 0.00 0.00 0.00; O -0.87 0.78 0.40; O 0.91 -0.76 -0.40; Ga -1.04 -0.04 2.16; Zn -1.68 -1.73 -0.66; Zn 2.48 0.38 0.05; Ga -0.10 2.48 0.48; Zn 1.20 -0.31 -2.37; O -1.67 -1.67 1.26; O 1.61 2.14 -0.06; O 0.79 0.26 2.55; O -1.00 -0.94 -2.38; In 1.53 -2.81 -0.06; Ga -2.32 0.36 -2.40; O -3.22 -0.39 -0.99; Zn -3.35 0.45 0.69", "imaginary_wavenumber_cm⁻¹": 1025, "over_the_lowest_site_eV": {"r²SCAN": 1.31, "HSE06": 1.44, "DD-PBE0": 1.46, "HISS": 1.51, "HSE06, relaxed": 1.45}, "prefactor_from_r²SCAN's_lowest_site_THz": {"100 °C": 1600.0, "200 °C": 770.0, "300 °C": 480.0, "400 °C": 360.0}, "share_of_the_network's_resistance_in_r²SCAN": {"100 °C": "0%", "400 °C": "1%"}, "sets_the_barrier_in": ["HSE06", "DD-PBE0", "HSE06, relaxed"]}], "long-range_barrier_eV": {"r²SCAN": 1.37, "HSE06": 1.44, "DD-PBE0": 1.46, "HISS": 1.55, "HSE06, relaxed": 1.45}, "its_range_across_methods": {"eV": 0.18, "percent_of_their_mean": 13}, "that_barrier_plus_the_lowest_site's_formation_energy_eV": {"r²SCAN": -0.06, "HSE06": 0.15, "DD-PBE0": 0.57, "HISS": 0.6, "HSE06, relaxed": 0.19}, "level_(+1/−1)_between_the_lowest_forms,_with_H⁻_alone_at_−1,_from_the_conduction_edge_eV": {"r²SCAN": 1.07, "HSE06": 0.91, "DD-PBE0": 0.49, "HISS": 0.54, "HSE06, relaxed": 0.87}, "that_level_with_the_lower_of_H⁻_and_a_hydroxyl_beside_two_trapped_electrons_eV": {"r²SCAN": 0.67, "HSE06": 0.45, "DD-PBE0": 0.04, "HISS": 0.13, "HSE06, relaxed": 0.42}, "methods_agree_on_that_one's_sign": true, "diffusivity": {"100 °C": {"log10_of_D_in_cm²/s": {"r²SCAN": -19.6, "HSE06": -20.8, "DD-PBE0": -20.9, "HISS": -21.2, "HSE06, relaxed": -20.8}, "range_in_decades": 1.6, "log10_of_D_at_the_edge": "the same", "proton's_over_deuteron's_in_r²SCAN": 1.2}, "200 °C": {"log10_of_D_in_cm²/s": {"r²SCAN": -15.8, "HSE06": -16.7, "DD-PBE0": -16.8, "HISS": -17.2, "HSE06, relaxed": -16.8}, "range_in_decades": 1.4, "log10_of_D_at_the_edge": "the same", "proton's_over_deuteron's_in_r²SCAN": 1.2}, "300 °C": {"log10_of_D_in_cm²/s": {"r²SCAN": -13.3, "HSE06": -14.1, "HISS": -14.5, "HSE06, relaxed": -14.1}, "range_in_decades": 1.2, "log10_of_D_at_the_edge": "the same", "proton's_over_deuteron's_in_r²SCAN": 1.2}, "400 °C": {"log10_of_D_in_cm²/s": {"r²SCAN": -11.6, "HSE06": -12.2, "DD-PBE0": -12.3, "HISS": -12.7, "HSE06, relaxed": -12.3}, "range_in_decades": 1.1, "log10_of_D_at_the_edge": {"r²SCAN": -11.6, "HSE06": -12.2, "DD-PBE0": -12.4, "HISS": -12.7, "HSE06, relaxed": -12.3}, "proton's_over_deuteron's_in_r²SCAN": 1.2}}, "Arrhenius_fit_of_D": {"activation_energy_eV": {"r²SCAN": 1.34, "HSE06": 1.42, "DD-PBE0": 1.42, "HISS": 1.43, "HSE06, relaxed": 1.42}, "log10_of_D0_in_cm²/s": {"r²SCAN": -1.5, "HSE06": -1.6, "DD-PBE0": -1.7, "HISS": -2.0, "HSE06, relaxed": -1.6}}, "notes": ["The defect was undone at 74 minima of charge +1, and the film gained under 0.05 eV at each.", "At 2 of these sites and saddles the modes failed, or didn't suit a minimum or a saddle, so the others' stand in.", "At 1 of the converged sites and tops the run in relaxed HSE06 failed or moved away, so the HSE06 single point stands in, plus the others' mean change on relaxing."], "run_times": ["rough r²SCAN relaxations of a search, in our DFT code, 11 runs (162 atoms): 29 to 86 s each on 8 vCPUs (AMD EPYC).", "rough r²SCAN searches for saddles, from guesses or nudged elastic bands, with their descents, in our DFT code, 120 runs (163 atoms): 25 to 173 s each on one H200.", "rough r²SCAN relaxations of a search, in our DFT code, 69 runs (162 atoms): 7 to 26 s each on one H200.", "rough r²SCAN nudged elastic bands with twice the images, and their saddles and descents, in our DFT code, 2 runs (163 atoms): 38 to 40 s each on one H200.", "rough r²SCAN searches for saddles, from guesses or nudged elastic bands, with their descents, in our DFT code, 9 runs (163 atoms): 55 to 967 s each on 8 vCPUs (AMD EPYC, Intel Xeon).", "r²SCAN relaxation and single point, in our DFT code, 5 runs (163 atoms): 13 to 19 s each on one H200.", "single points in HSE06, DD-PBE0, HISS, with the search for lower states, in our DFT code, 13 runs (163 atoms): 37 to 75 s each on one H200.", "HSE06 relaxation and single point, in our DFT code, 5 runs (163 atoms): 20 to 33 s each on one H200.", "the whole cell's rough r²SCAN force constants, by finite differences, in our DFT code, 13 runs (163 atoms): 120 to 156 s each on one H200.", "r²SCAN saddle search and single point, in our DFT code, 8 runs (163 atoms): 15 to 22 s each on one H200.", "HSE06 saddle search and single point, in our DFT code, 7 runs (163 atoms): 30 to 39 s each on one H200.", "the molecule H₂ in each method, in our DFT code (2 atoms): 43 s on one H200.", "r²SCAN saddle search and single point, in our DFT code, 3 runs (163 atoms): 252 to 257 s each on 8 vCPUs (AMD EPYC).", "single points in HSE06, DD-PBE0, HISS, with the search for lower states, in our DFT code, 3 runs (163 atoms): 49 to 58 s each on one H100.", "HSE06 saddle search and single point, in our DFT code, 3 runs (163 atoms): 35 to 39 s each on one H100.", "the whole cell's rough r²SCAN force constants, by finite differences, in our DFT code, 3 runs (163 atoms): 139 to 163 s each on one H100."]}